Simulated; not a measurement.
{"property": "core-level binding energies and their shifts (XPS)", "surface": "bare monoclinic ZrO₂(-111)", "species": "PCl3 (phosphorus trichloride), after a reaction on the surface. It is split into Cl2P (bonded to the surface's O and Zr) and Cl (bonded to the surface's Zr). Within the adsorbate 1 P–Cl bond opened.", "structure_from": "r²SCAN+rVV10 in our DFT code relaxed it, after a search with a learned potential. That search was for the whole adsorbate and met this product on the way, so other products may lie lower, and the barrier to it wasn't calculated. In that functional it lies at -3.08 eV from the clean slab and the free adsorbate.", "series": ["Core levels of the products of the adsorption of the compounds MCl3 on bare monoclinic ZrO₂(-111), changing the central atom M", "Core levels of the products of the adsorption of PCl3 on bare oxides, changing the oxide"], "slab": "The slab was cut from the bulk crystal, with 3 trilayers, of which the lowest is held. Its back is bare and relaxed. Here its cell has 72 O, 36 Zr, P and 3 Cl in all, on 1.33 nm², which makes 0.75 of the added species per nm².", "definition": "A binding energy is the energy that takes one electron out of that atom's core shell, with the other electrons relaxed and the nuclei held, as in the main line of an X-ray photoelectron spectrum (XPS). It counts from the clean face's vacuum level, with the substrate's own lines held where they are on the clean face, as spectra are aligned in practice. A measured spectrum counts from the sample's Fermi level, and so lies several eV lower, so it's the distances between the lines here, the substrate's included, that compare with one. A shift is this line less the other, so that a positive one is a higher binding energy. Its initial-state part is the change in the depth of the shell's Kohn–Sham level without a hole, and its final-state part is the rest, which is negative where the hole is better screened. Satellites, multiplets and vibrations are left out.", "method": "Plane-wave PAW DFT in VASP 6.6.1, in r²SCAN, HSE06 and PBEsol, all on that one structure, with a cutoff of 450 eV, real-space projectors, Gaussian smearing of 0.05 eV, the Γ point, and the Coulomb kernel cut off across the vacuum. The PAW files are O, Zr_sv, P_GW and Cl_GW. Each energy is the difference of two self-consistent total energies, with and without the hole (ΔSCF). The hole is spherical and has no spin, and the rest of the core is frozen. The runs have no spin. The electron leaves the slab. Our own classical correction turns the thin slab, with a hole in every cell, into a thick solid with one hole. It treats the hole as a charge in a layered dielectric (after Komsa and Pasquarello, Phys. Rev. Lett. 110, 095505, 2013), whose permittivity is the slab's own answer to a field in r²SCAN. With a hole the bands' fillings are held, with few or no empty bands, so VASP's warnings of too few bands and of their order are expected. The energy is minimised until a step gains under 3 meV, or for at most 16 steps (twice, if those still gain over 30), in PBEsol from the ground state's orbitals, and then in each other functional from the last one's. That aims at the state which grows out of the ground state, though where the hole pulls an empty level down, electrons can drift into it. Charges are Bader's, from critic2, and count the hole's own. They're only a rough guide to a shift, since a hole makes its atom's basin swell, and the border between two atoms of one element moves easily. So a species' gain of Bader electrons overstates what the hole draws from the slab, most of all where its atom is bonded to the surface. A bond here is a distance within about 0.4 Å of the sum of two covalent radii.", "scale": "The calculation gives only differences, so each functional is made to match one measured line of each element, which no shift depends on: P 2p3/2 at 137.04 eV in PH3 gas (our estimate from the 136.87 eV of Perry et al., 1974, on a later calibration); Cl 2p3/2 at 207.39 eV in HCl gas (as given by Beach, 1985); Zr 3d5/2 at 178.8 eV from the Fermi level in zirconium (as given by the X-Ray Data Booklet), with HSE06 made to match r²SCAN on ZrCl4 gas instead; O 1s at 539.9 eV in H2O gas (as given by Ozaki et al., 2016). ", "known_errors": "Our lab check was on OH, water and small molecules on oxides, half of them on TiO₂. r²SCAN missed 14 measured shifts between two lines of one element in one sample by 0.30 eV on average, or 11% of their mean size (HSE06 by 0.31 eV and PBEsol by 0.29 eV), and by 1.1 at most, and had the right sign in 14 of the 14 of 0.2 eV or more. It missed 4 distances between lines of unlike elements by 0.34 eV on average, or 0.16% (HSE06 by 0.26 eV and PBEsol by 0.53 eV), and by 0.5 at most. That met our own marks. It had no case like this one, with such a species on this sort of substrate, so these values' errors may be larger. A transition metal's own line in a compound is less sure: r²SCAN missed 6 measured shifts of Ti, Cr, Fe and Co between gases by 0.45 eV on average, or 18% (HSE06 by 0.30 eV). The scale of Zr is set in a metallic crystal, and carries over to other materials less well. On such scales r²SCAN's binding energies of gases were off from measurements by -0.1 to +0.1 eV for Sn, -1.2 to -0.3 eV for Ti, -1.1 to -0.3 eV for Cr, +0.3 to +0.4 eV for Fe and +0.2 to +0.9 eV for Co (at most 0.3%), and no other element was tested. A distance between such a line and another element's has that error too, and shifts between like compounds should be surer. On the molecules by which we chose the PAW files, r²SCAN's shifts differed on average from those of all-electron PySCF, whose whole core relaxes, by 0.25 eV for P (7%; 6 molecules; 0.10 eV in the final-state part alone), 0.09 eV for Cl (3%; 7 molecules; 0.03 eV in the final-state part alone), 0.05 eV for Zr (2%; 4 molecules; 0.05 eV in the final-state part alone) and 0.03 eV for O (2%; 8 molecules; 0.05 eV in the final-state part alone). In tests on a few insulators and semiconductors, a line moved by 0.03 eV on average and 0.16 at most with the holes twice as far apart, at the same coverage (21 holes, in PBEsol); by 0.03 eV on average and 0.10 at most with a thicker slab (9 holes, in PBEsol); by 0.01 eV on average and 0.08 at most with a finer k-mesh (15 holes, in PBEsol); by 0.03 eV on average and 0.13 at most with a cutoff of 600 eV and exact projectors (9 holes, in r²SCAN). Between our thin slabs of one compound, the distance of the substrate's own lines from each other varies by up to about 0.4 eV (0.7 in SrTiO₃). No shift of a surface species from a free molecule was checked against measurements, and such a one also has the error of the face's vacuum level. The lines are for this coverage, and include the field of the species in the other cells. In three PBEsol tests outside metals, a quarter of the coverage moved a line by 0.14 to 0.37 eV, or 14 to 27% of the species' change to the vacuum level. A line also depends on its structure: bonds 0.02 Å shorter moved one molecule's Hf 4f by 0.22 eV.", "substrate": {"about": "Its own lines are of a hole on one atom near the clean slab's middle, which is only 4 Å under its outermost atoms, moved by their initial-state shifts to the mean of that element's atoms there.", "binding_energy_eV": {"Zr 3d5/2": {"r²SCAN": 186.73, "HSE06": 186.76, "PBEsol": 186.43}, "O 1s": {"r²SCAN": 535.15, "HSE06": 535.18, "PBEsol": 535.34}}, "standard_deviation_of_those_atoms'_levels_in_r²SCAN_eV": {"Zr": 0.09, "O": 0.29}, "electronic_permittivity_in_the_slab's_middle_in_r²SCAN": 4.9, "change_of_the_vacuum_level_from_the_clean_face's_in_r²SCAN_eV": 0.18}, "lines": [{"line": "P 2p3/2", "atom": "P1", "which_is": "P in Cl2P, bonded to 2 Cl, and to O of the surface", "atoms_like_it_with_itself": 1, "bond_lengths_ang": {"Cl": [2.18, 2.19], "surface O": [1.55]}, "height_over_the_clean_face's_outermost_heavy_atom_ang": 1.6, "binding_energy_eV": {"r²SCAN": 138.36, "HSE06": 138.67, "PBEsol": 138.17}, "shifts": [{"from": "free PCl3's P bonded to 3 Cl", "eV": {"r²SCAN": -1.5, "HSE06": -1.32, "PBEsol": -1.56}, "initial-state_part_in_r²SCAN_eV": -0.11, "final-state_part_in_r²SCAN_eV": -1.39}], "in_r²SCAN": {"bader_charge_without_and_with_the_hole_e": [1.77, 1.52], "species'_gain_of_bader_electrons_with_the_hole": 0.51, "correction_for_the_hole's_images_already_included_eV": 2.48}}, {"line": "Cl 2p3/2", "atom": "Cl2", "which_is": "Cl, bonded to 2 Zr of the surface", "atoms_like_it_with_itself": 1, "bond_lengths_ang": {"surface Zr": [2.65, 2.94]}, "height_over_the_clean_face's_outermost_heavy_atom_ang": 0.9, "binding_energy_eV": {"r²SCAN": 203.26, "HSE06": 203.29, "PBEsol": 203.35}, "shifts": [{"from": "free PCl3's Cl bonded to P", "eV": {"r²SCAN": -3.13, "HSE06": -3.11, "PBEsol": -3.03}, "initial-state_part_in_r²SCAN_eV": -1.63, "final-state_part_in_r²SCAN_eV": -1.5}], "in_r²SCAN": {"bader_charge_without_and_with_the_hole_e": [-0.71, 0.01], "species'_gain_of_bader_electrons_with_the_hole": 0.23, "correction_for_the_hole's_images_already_included_eV": 2.39}}, {"line": "Cl 2p3/2", "atom": "Cl3", "which_is": "Cl in Cl2P, bonded to P, and to Zr of the surface", "atoms_like_it_with_itself": 2, "bond_lengths_ang": {"P": [2.18], "surface Zr": [2.88]}, "height_over_the_clean_face's_outermost_heavy_atom_ang": 1.6, "binding_energy_eV": {"r²SCAN": 204.69, "HSE06": 204.73, "PBEsol": 204.67}, "shifts": [{"from": "free PCl3's Cl bonded to P", "eV": {"r²SCAN": -1.7, "HSE06": -1.66, "PBEsol": -1.71}, "initial-state_part_in_r²SCAN_eV": -0.21, "final-state_part_in_r²SCAN_eV": -1.49}], "in_r²SCAN": {"bader_charge_without_and_with_the_hole_e": [-0.52, 0.09], "species'_gain_of_bader_electrons_with_the_hole": 0.23, "range_of_the_like_atoms'_initial-state_shifts_from_this_one_eV": [0.0, 0.12], "correction_for_the_hole's_images_already_included_eV": 2.52}}, {"line": "Zr 3d5/2", "atom": "Zr4", "which_is": "surface Zr bonded to 6 O, and to Cl of the species", "atoms_like_it_with_itself": 4, "bond_lengths_ang": {"O": [2.05, 2.14, 2.16, 2.18, 2.21, 2.21], "species Cl": [2.65]}, "height_over_the_clean_face's_outermost_heavy_atom_ang": -1.3, "binding_energy_eV": {"r²SCAN": 186.82, "HSE06": 186.85, "PBEsol": 186.5}, "shifts": [{"from": "the substrate's own line", "eV": {"r²SCAN": 0.09, "HSE06": 0.09, "PBEsol": 0.07}, "initial-state_part_in_r²SCAN_eV": 0.09, "final-state_part_in_r²SCAN_eV": 0.0}], "in_r²SCAN": {"bader_charge_without_and_with_the_hole_e": [2.63, 2.65], "range_of_the_like_atoms'_initial-state_shifts_from_this_one_eV": [-0.21, 0.18], "correction_for_the_hole's_images_already_included_eV": 2.18}}, {"line": "O 1s", "atom": "O5", "which_is": "surface O bonded to 2 Zr, and to P of the species", "atoms_like_it_with_itself": 1, "bond_lengths_ang": {"Zr": [2.25, 2.36], "species P": [1.55]}, "height_over_the_clean_face's_outermost_heavy_atom_ang": 0.2, "binding_energy_eV": {"r²SCAN": 537.27, "HSE06": 537.28, "PBEsol": 537.3}, "shifts": [{"from": "the substrate's own line", "eV": {"r²SCAN": 2.12, "HSE06": 2.11, "PBEsol": 1.96}, "initial-state_part_in_r²SCAN_eV": 1.39, "final-state_part_in_r²SCAN_eV": 0.73}], "in_r²SCAN": {"bader_charge_without_and_with_the_hole_e": [-1.48, -0.89], "correction_for_the_hole's_images_already_included_eV": 2.42}}], "agreement_of_the_functionals": {"shifts_whose_sign_they_agree_on": 4, "shifts_whose_sign_they_disagree_on": 0, "other_shifts_within_0.1_eV_of_zero_in_one_or_more": 1, "their_mean_span": "0.11 eV, or 7% of the shifts' mean size"}, "clean_face's_top_atoms'_binding_energies_in_r²SCAN_eV": ["O bonded to 2 Zr, 0.0 Å deep: 534.21", "Zr bonded to 6 O, 1.4 Å deep: 186.75", "O bonded to 3 Zr, 0.4 Å deep: 534.88", "Zr bonded to 7 O, 1.4 Å deep: 186.50", "O bonded to 4 Zr, 2.1 Å deep: 535.05", "O bonded to 3 Zr, 0.9 Å deep: 534.73", "O bonded to 3 Zr, 2.5 Å deep: 534.99"], "structure": {"about": "In Å, with z along the outward normal. The atoms with lines are numbered, and the rest of the species and the slab's nearest atoms follow.", "cell_ang": [[11.97, 0.0, 0.0], [-4.981, 11.115, 0.0], [0.0, 0.0, 21.0]], "atoms": ["P1 0.00 0.00 0.00", "Cl2 1.97 -2.40 -0.72", "Cl3 -1.25 -1.78 -0.04", "Zr4 1.29 -3.60 -2.98", "O5 0.25 0.41 -1.48", "Cl -1.62 1.45 0.28", "O -0.65 -4.12 -2.56", "O 1.64 -5.63 -3.59", "O 2.52 -2.04 -3.81", "O 3.33 -4.16 -2.43", "O 0.88 -3.71 -5.15", "O 0.07 -1.77 -3.10", "Zr 1.45 -0.26 -3.25", "Zr -1.44 1.62 -2.59", "O -0.32 0.84 -4.07", "Zr -1.91 -2.37 -2.79", "O 0.03 3.14 -2.49", "Zr 4.34 -2.16 -2.45", "O 3.23 -0.17 -2.17", "O -2.51 -0.25 -2.28", "O 2.52 -7.65 -2.14", "O 2.34 1.75 -3.63", "Zr 2.00 -5.55 -5.68", "Zr 2.18 -2.13 -5.96", "Zr 3.77 -6.11 -2.83", "O -3.12 -3.95 -2.11", "O 3.31 -3.98 -5.87"]}, "run_times": ["the ground state of a slab in VASP, in PBEsol and then r²SCAN and then HSE06, with its answer to a field (112 atoms): 2,820 s on 16 vCPUs (AMD EPYC).", "a core hole of a slab in VASP, in PBEsol and then r²SCAN and then HSE06, 5 runs (112 atoms): 1,264 to 1,837 s each on 16 vCPUs (AMD EPYC, Intel Xeon)."]}